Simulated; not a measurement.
{"formula": "Bi2CmTiNbO9", "space_group": "P2_1", "property": "relaxed structure and formation energy", "method": {"name": "r²SCAN", "program": "dft", "known_error": "On compounds of Pa to Cm in our tests, with or without rVV10, it missed over 50 measured formation enthalpies by 0.07 to 0.08 eV per atom and 147 volumes by 2.2% on average."}, "notes": ["DFT took every step of the relaxation. No distortion of lower symmetry was looked for, except any that an order of spins or orbitals brings, so the crystal may be unstable against one.", "The values with spin–orbit coupling rest on a further run, with no atom moved and the spins started along c. All the others leave it out. With Pa to Cm we haven't tested the coupling's effect on the formation energy against measurement, and it can differ much between functionals and between programs.", "The hull is built from a list of measured and predicted phases of these elements, in the same method. Most of those were relaxed by a learned potential and then loosely by DFT, which in a few left the potential's cell as it was.", "In our tests the cohesive energies of 22 transition metals missed by 0.4 eV per atom on average, and a compound carries its elements' errors in proportion.", "In our tests the cohesive energies of Th to Cm missed by up to 1 eV per atom.", "Without spin–orbit coupling, which lowers free atoms of Tl, Pb, Bi and Po, the cohesive energy is too high.", "The density takes Cm's mass number as 247.", "A label such as Bi1 counts that element's sites, in the structure's order.", "Our list of phases has no other structure of this formula, so none was compared.", "Nearly all the compounds of Cm from which the hull is built are copies of like elements' compounds, so a missing competing phase is likelier than usual.", "Curium has no stable isotope, so this crystal is radioactive.", "With spin–orbit coupling a gap in r²SCAN is usually too narrow, so it needn't be nearer the real one than the gap without.", "r²SCAN can choose the wrong magnetic order, or give one to a crystal that really has none."], "values": {"formation_energy_eV_per_atom": -2.621, "energy_above_hull_meV_per_atom": 0, "cohesive_energy_eV_per_atom": 5.84, "band_gap_eV": 2.47, "gap_is_direct": true, "least_direct_gap_eV": 2.47, "density_g_per_cm3": 8.5, "volume_Å3_per_atom": 13.26, "magnetic_order": "antiferromagnetic", "kind_of_order_is_decided_in_this_method": true, "net_moment_μB_per_formula_unit": 0.0, "formation_energy_with_spin_orbit_eV_per_atom": -2.547, "band_gap_with_spin_orbit_eV": 1.92, "dimensions_of_bonding": 3, "is_polar": true, "nearest_neighbours_Å": {"Ti–O": 1.79, "Nb–O": 1.85, "Bi–O": 2.18, "Cm–O": 2.34}, "neighbours": {"Bi1 and Bi2": "6 O at 2.18 to 2.57 Å", "Cm": "8 O at 2.34 to 2.57 Å [2 more O at 3.12 Å]", "Ti": "6 O at 1.79 to 2.21 Å [TiO₆ octahedron, uneven bonds, angles 79 to 102°]", "Nb": "6 O at 1.85 to 2.18 Å [NbO₆ octahedron, uneven bonds, angles 79 to 102°]", "O1 and O3": "1 Nb at 1.97 to 2.12 Å, 1 Ti at 1.93 to 2.10 Å (Nb–O–Ti 145°) and 2 Cm at 2.43 to 2.51 Å", "O2": "1 Nb at 1.85 Å and 2 Bi at 2.49 and 2.57 Å", "O4 and O5": "4 Bi at 2.18 to 2.54 Å", "O6": "1 Ti at 1.79 Å and 2 Bi at 2.45 and 2.51 Å", "O7": "1 Nb at 2.18 Å, 1 Ti at 2.21 Å and 2 Cm at 2.34 and 2.40 Å", "O8 and O9": "1 Ti at 1.90 to 2.02 Å, 1 Nb at 1.89 to 2.01 Å (Ti–O–Nb 153 to 155°) and 1 Cm at 2.56 to 2.57 Å"}, "shortest_distances_of_other_pairs_Å": {"Cm–Nb": 3.33, "Cm–Ti": 3.35, "Bi–Bi": 3.61, "Bi–Ti": 3.68, "Bi–Nb": 3.72, "Ti–Nb": 3.79, "Cm–Cm": 3.8}, "lowest_mixture_of_other_formulas": [{"formula": "CmNbO4", "space_group": "C2/c", "share_of_atoms": 0.398, "formation_energy_eV_per_atom": -3.325, "structure_is_by_analogy": true}, {"formula": "Bi15CmTi12O48", "space_group": "P1", "share_of_atoms": 0.393, "formation_energy_eV_per_atom": -2.369, "structure_is_by_analogy": true}, {"formula": "Bi12TiO20", "space_group": "I23", "share_of_atoms": 0.137, "formation_energy_eV_per_atom": -1.485, "structure_is_from": "the Materials Project"}, {"formula": "Bi3TiNbO9", "space_group": "P2_1", "share_of_atoms": 0.072, "formation_energy_eV_per_atom": -2.185, "structure_is_from": "the Materials Project"}], "energy_above_that_mixture_meV_per_atom": -6}, "structure": {"cell": {"a": 5.411, "b": 5.449, "c": 12.856, "beta": 101.75}, "sites": [["Bi", "2a", 0.0226, 0.0094, 0.1016], ["Bi", "2a", 0.4265, 1, 0.8975], ["Cm", "2a", 0.2446, 0.0432, 0.4999], ["Ti", "2a", 0.3336, 0.5731, 0.6709], ["Nb", "2a", 0.1751, 0.5767, 0.3294], ["O", "2a", 0.0266, 0.8129, 0.6237], ["O", "2a", 0.0231, 0.582, 0.1865], ["O", "2a", 0.0949, 0.3139, 0.6243], ["O", "2a", 0.2367, 0.78, 0.9988], ["O", "2a", 0.2623, 0.2805, 0.999], ["O", "2a", 0.3285, 0.5904, 0.8095], ["O", "2a", 0.3276, 0.6103, 0.4991], ["O", "2a", 0.367, 0.892, 0.3284], ["O", "2a", 0.4691, 0.3887, 0.3286]], "relaxed_in": "r²SCAN", "before_relaxation": {"source": "a guess, made by putting other elements into another crystal's structure, with its cell estimated from like compounds, by learned potentials and a fit to DFT's volumes", "space_group": "P2_1", "cell": {"a": 5.384, "b": 5.457, "c": 12.824, "beta": 101.68}, "sites": [["Bi", "2a", 0.0253, 0, 0.1021], ["Bi", "2a", 0.4277, 0.9906, 0.8971], ["Cm", "2a", 0.2423, 0.0353, 0.4999], ["Ti", "2a", 0.3335, 0.574, 0.6684], ["Nb", "2a", 0.1771, 0.5774, 0.3309], ["O", "2a", 0.0192, 0.8077, 0.6184], ["O", "2a", 0.0198, 0.5816, 0.1866], ["O", "2a", 0.0978, 0.3102, 0.6188], ["O", "2a", 0.2381, 0.7691, 0.999], ["O", "2a", 0.2615, 0.2704, 0.9989], ["O", "2a", 0.3215, 0.5876, 0.8073], ["O", "2a", 0.3414, 0.6174, 0.5001], ["O", "2a", 0.3582, 0.9021, 0.3274], ["O", "2a", 0.48, 0.3973, 0.3273]]}}, "notes_on_the_results": {"notes": ["Through its 6 O, each Bi shares edges with 6 Bi, and corners with 2 Bi (Bi–O–Bi 114 to 115°), 1 Ti and 1 Nb. Through its 8 O, Cm shares faces with 1 Ti and 1 Nb, edges with 2 Cm, 2 Ti and 2 Nb, and corners with 2 Cm, 1 Ti and 1 Nb. Through its 6 O, Ti shares a face with 1 Cm, edges with 2 Cm, and corners with 2 Bi, 1 Cm and 5 Nb. Through its 6 O, Nb shares a face with 1 Cm, edges with 2 Cm, and corners with 2 Bi, 1 Cm and 5 Ti.", "The formation energy is relative to rhombohedral Bi, antiferromagnetic distorted double hcp Cm, ω-Ti (lower in r²SCAN than its usual form), bcc Nb and O₂ molecules.", "The relaxed crystal is itself among the listed phases, one built by analogy with a form of GdBi₂TiNbO₉.", "The band gap is direct, at the zone-boundary point k = (0, 0, 0.5). The conduction bands are as low at Γ, to within 0.01 eV. Here k is in the reciprocal axes of the conventional cell.", "Without spin–orbit coupling, a wide gap in r²SCAN of an oxide of Bi is typically within about 10% of the measured edge of absorption."]}, "run_times": {"relaxation_and_ground_state": ["r²SCAN single point, 19 runs (spin-polarised): from 33 s (28 atoms, 30 k-points, light settings) to 4.8 min (28 atoms, 112 k-points) on 16 vCPUs (Intel Xeon), summing to 34 min.", "r²SCAN relaxation (28 atoms, 30 k-points, spin-polarised, 9 steps): 3.9 min on 16 vCPUs (Intel Xeon).", "r²SCAN single point with band energies, 3 runs (28 atoms, spin-polarised): from 64 s (24 k-points, bands at 17 k-points) to 5.6 min (112 k-points, bands at 119 k-points) on 16 vCPUs (Intel Xeon), summing to 12 min.", "r²SCAN+SOC single point with band energies, 2 runs (28 atoms, 24 k-points): 8.7 min (bands at 17 k-points) and 90 min (with a search for the band edges over many further k-points) on 16 vCPUs (Intel Xeon).", "Together these used 40 vCPU-hours."]}}